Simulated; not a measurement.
{"material": "amorphous SiO₂/largely crystalline HfO₂ with an oxide layer of 75% Gd and 25% Ge", "family": "dipole layers between amorphous silica and largely crystalline hafnia", "design": {"dopant": "Ge", "codopant": "Gd", "share": 75}, "added_cations_1e14_per_cm2": {"Gd": 5.44, "Ge": 1.81}, "method": "Learned potentials made this structure. NEP89 quenched the two films, and PET-MAD relaxed them, and then, with every mass set to 25 u, melted the middle of the stack at 5000 K, held it at 3200 K for 4.5 ps, cooled it to 1400 K in 9 ps and then to 100 K, and relaxed it. r²SCAN in VASP at 420 eV (PAW, Γ point, dipole correction) then relaxed it for up to 12 steps, towards 0.12 eV/Å. Atoms tagged 0 stayed where the potentials put them, and those tagged 2 moved as one body. A threshold shift is the vacuum step of a blank, which is the same stack with a layer of HfO₂, less this stack's. The learned potential is poor for open 4f shells, so it melted Y in place of Gd, and only the DFT relaxation tells the two apart. There Gd is trivalent, with its 4f electrons held in the core, so their levels are left out of the gap. Our DFT code has no PAW file of Eu, Gd or Yb with 4f in the core, so VASP calculated these cells. The undoped ones are our DFT code's.", "check_against_measurements": "This method missed its check: for six elements, differences between mean shifts were 0.32 V off, where 0.25 was allowed and predicting no change gives 0.44. That supports a large change's direction, and not its size. The other quantities are unchecked. Measured with Gd alone, in other stacks: about −0.35 V from a cap of unknown dose, though +0.11 V without the gate's silicon overlayer (Caraveo-Frescas et al., Applied Physics Letters, 2012). No measured shift was compared for Ge.", "limits": "There is no silicon channel, gate metal or fixed charge, and the layer was put at the interface by hand. The potentials have no explicit long-range electrostatics. PET-MAD's energies favour large dipoles more than r²SCAN's do, so it probably exaggerates differences between layers. The slab's free faces can set its gap. The melt's height is fixed by an assumed volume for each oxide, which the added thickness mostly repeats.", "note": "This is one small glass. Its step scatters from glass to glass by 0.6 to 1.2 V, depending on the layer, so only the mean of many is a prediction. A state's shares are of its weight inside VASP's PAW spheres, and another division would give other shares.", "zero_of_the_shifts": "The blank only adds HfO₂ to HfO₂, which should shift nothing, yet its vacuum step lies 0.26 ± 0.05 V from that of the stack with no layer, for an unknown cause. So the zero of these shifts is unsure by about that much, and those from the blank were mostly more negative than the measured ones.", "threshold_shift_of_all_cells_V": {"mean": -0.382, "standard_error": 0.074, "cells": 127, "mean_from_the_stack_with_no_layer": -0.122}, "r2SCAN": {"vacuum_step_hafnia_less_silica_eV": -1.848, "slab_gap_eV": 4.307, "highest_filled_state_shares": {"Si": 0.0, "O": 0.96, "Hf": 0.0, "Gd": 0.03, "Ge": 0.0}, "lowest_empty_state_shares": {"Si": 0.0, "O": 0.15, "Hf": 0.84, "Gd": 0.0, "Ge": 0.0}, "threshold_shift_V": 0.015, "largest_force_left_eV_per_angstrom": 0.308, "dopants": {"Gd": {"effective_coordination_number": 4.92, "oxygen_bond_angstrom": 2.264, "share_of_its_oxygens_on_Si": 0.38, "share_of_its_oxygens_on_Hf": 0.58}, "Ge": {"effective_coordination_number": 4.21, "oxygen_bond_angstrom": 1.798, "share_of_its_oxygens_on_Si": 0.33, "share_of_its_oxygens_on_Hf": 0.44}}, "Si_O_Si_bridges": 41, "oxygens_on_one_Si": 14, "O_O_bonds": 0}, "structure_from_the_learned_potentials": {"cell_angstrom": [10.5, 10.5, 29.0], "elements": "Si O O O O Si O Si O O O O O O O O Si O O O O Si Si O Si Si Si Si O O O O O O O O O Si O O O Si Si O O O Si O Si Si Si Si O O Si O O O O O O O Si Si O O Si Si O Si O O Hf O O O Hf O O Hf O Hf Hf Hf O O O Hf Hf Hf O O O O O O O O O O O Hf O Hf Hf O O O Hf Hf O Hf O Hf O O O O O Hf Hf O O O O O Hf O O O O Hf Hf O Hf O O O O O O O Hf Hf Gd O O Gd O Gd Ge O O O O O Gd Gd O O O O Ge Gd O", "tags": "111110011001101000000000011101110111111111001001100110110110101100000001212111111121211212121212122122221121111111212222212221112212211122221222111111111111111111111", "positions_angstrom": [[1.847, 9.708, 11.309], [6.686, 4.522, 11.591], [7.66, 6.866, 11.27], [2.081, 8.111, 10.976], [4.446, 0.423, 10.288], [8.188, 0.898, 6.711], [1.486, 5.811, 5.062], [4.868, 1.849, 11.071], [10.23, 6.919, 10.984], [5.612, 6.841, 7.059], [10.018, 4.666, 8.322], [8.08, 3.224, 9.709], [9.184, 3.28, 14.286], [2.063, 1.444, 7.682], [8.829, 8.959, 10.194], [3.98, 1.221, 5.734], [5.26, 0.381, 6.304], [0.76, 6.857, 7.378], [5.217, 0.581, 7.905], [10.128, 4.132, 5.815], [8.543, 2.496, 7.038], [6.962, 6.324, 7.857], [1.515, 7.2, 5.971], [6.756, 0.891, 5.899], [4.861, 9.972, 9.013], [1.313, 6.671, 10.948], [9.085, 2.074, 10.302], [7.295, 0.519, 12.13], [9.312, 0.175, 5.737], [3.664, 2.31, 12.007], [7.772, 6.265, 16.254], [1.717, 5.784, 12.229], [3.102, 7.544, 6.185], [9.026, 8.382, 12.848], [5.436, 2.935, 9.968], [2.953, 10.064, 12.459], [6.243, 9.319, 9.583], [9.798, 2.223, 13.254], [1.763, 10.472, 9.856], [10.25, 1.578, 9.248], [6.492, 5.326, 9.092], [6.598, 6.371, 15.1], [1.259, 4.335, 5.776], [4.125, 8.691, 8.32], [1.622, 5.795, 9.622], [7.865, 5.227, 6.992], [2.407, 1.551, 6.052], [5.514, 5.249, 15.508], [6.686, 6.006, 12.225], [0.943, 5.465, 8.199], [9.067, 4.085, 7.07], [7.739, 9.154, 9.018], [8.715, 0.767, 13.238], [0.387, 9.993, 7.601], [8.942, 7.812, 11.327], [6.603, 9.647, 12.491], [1.448, 0.438, 5.356], [8.127, 0.829, 10.754], [3.705, 4.495, 18.204], [7.754, 7.709, 8.29], [9.737, 2.651, 11.684], [8.077, 10.421, 8.056], [6.669, 4.007, 10.051], [1.978, 5.971, 13.81], [0.643, 8.482, 5.419], [5.111, 9.277, 5.98], [0.287, 9.986, 5.978], [4.492, 8.036, 6.863], [2.027, 2.975, 5.318], [0.948, 0.635, 8.602], [1.867, 4.512, 7.279], [0.546, 6.058, 14.702], [8.45, 9.706, 22.399], [8.688, 9.698, 20.26], [4.569, 9.699, 23.886], [3.554, 2.676, 20.253], [10.07, 0.955, 19.75], [6.031, 9.737, 19.956], [8.514, 0.926, 18.297], [2.278, 6.195, 18.584], [0.688, 9.652, 20.022], [4.972, 7.895, 19.895], [0.615, 0.945, 23.496], [2.17, 9.697, 18.544], [7.335, 0.957, 22.116], [6.397, 4.562, 18.332], [8.769, 8.027, 18.266], [5.867, 0.952, 23.51], [7.503, 6.238, 18.468], [3.207, 6.19, 22.405], [3.43, 9.823, 20.259], [1.76, 9.692, 23.924], [3.537, 6.125, 20.253], [4.569, 6.194, 23.887], [6.074, 6.221, 20.078], [1.762, 6.19, 23.924], [6.008, 10.322, 17.262], [7.015, 6.206, 23.938], [1.764, 2.691, 23.923], [0.757, 6.207, 20.026], [4.619, 4.45, 21.922], [0.618, 7.943, 23.501], [4.616, 0.947, 21.924], [0.616, 4.443, 23.5], [3.785, 4.637, 16.041], [6.226, 7.847, 18.135], [4.572, 2.702, 23.879], [2.74, 4.634, 14.347], [7.504, 2.812, 18.335], [10.132, 7.935, 19.788], [3.569, 2.563, 16.042], [4.814, 0.916, 19.902], [0.683, 2.7, 19.977], [10.16, 4.429, 19.703], [9.862, 0.957, 21.912], [4.508, 0.249, 15.094], [9.867, 7.951, 21.917], [4.62, 7.942, 21.927], [9.82, 9.706, 23.87], [5.866, 4.452, 23.512], [8.453, 6.206, 22.405], [1.025, 7.914, 18.126], [7.338, 7.954, 22.119], [7.015, 2.704, 23.932], [7.012, 9.704, 23.929], [0.998, 0.844, 18.222], [4.963, 4.429, 19.806], [3.61, 7.997, 18.477], [2.089, 0.942, 22.108], [9.821, 6.2, 23.878], [6.048, 2.507, 19.731], [8.451, 2.707, 22.401], [3.205, 9.693, 22.407], [3.831, 0.929, 18.102], [7.489, 9.623, 18.526], [8.914, 4.377, 17.92], [9.864, 4.454, 21.916], [2.093, 7.941, 22.115], [7.337, 4.459, 22.121], [2.089, 4.442, 22.11], [8.689, 2.804, 20.154], [9.823, 2.702, 23.872], [5.868, 7.95, 23.514], [3.205, 2.694, 22.402], [4.676, 8.708, 16.561], [6.14, 1.647, 12.136], [0.017, 9.534, 14.9], [2.895, 1.506, 13.783], [5.828, 7.793, 14.954], [9.416, 4.904, 15.56], [4.905, 1.257, 16.514], [8.73, 6.134, 20.123], [0.383, 10.041, 11.928], [2.701, 7.424, 14.082], [0.73, 1.69, 13.709], [2.614, 9.464, 16.584], [1.272, 8.03, 15.76], [4.736, 8.618, 13.043], [6.245, 2.352, 16.822], [7.383, 5.9, 13.746], [5.265, 6.713, 12.348], [1.068, 4.562, 18.105], [9.908, 9.791, 13.352], [2.239, 2.662, 18.415], [2.797, 6.325, 16.591]]}, "structure_after_r2SCAN": {"cell_angstrom": [10.5, 10.5, 29.0], "elements": "Si O O O O Si O Si O O O O O O O O Si O O O O Si Si O Si Si Si Si O O O O O O O O O Si O O O Si Si O O O Si O Si Si Si Si O O Si O O O O O O O Si Si O O Si Si O Si O O Hf O O O Hf O O Hf O Hf Hf Hf O O O Hf Hf Hf O O O O O O O O O O O Hf O Hf Hf O O O Hf Hf O Hf O Hf O O O O O Hf Hf O O O O O Hf O O O O Hf Hf O Hf O O O O O O O Hf Hf Gd O O Gd O Gd Ge O O O O O Gd Gd O O O O Ge Gd O", "tags": "111110011001101000000000011101110111111111001001100110110110101100000001212111111121211212121212122122221121111111212222212221112212211122221222111111111111111111111", "positions_angstrom": [[1.801, 9.712, 11.303], [6.66, 4.474, 11.536], [7.733, 6.777, 11.186], [2.144, 8.127, 10.979], [4.418, 0.393, 10.29], [8.188, 0.898, 6.711], [1.486, 5.811, 5.062], [4.814, 1.86, 11.009], [10.286, 6.975, 10.916], [5.612, 6.841, 7.059], [10.018, 4.666, 8.322], [8.065, 3.246, 9.624], [9.066, 3.246, 14.202], [2.063, 1.444, 7.682], [8.809, 8.975, 10.199], [3.98, 1.221, 5.734], [5.26, 0.381, 6.304], [0.76, 6.857, 7.378], [5.217, 0.581, 7.905], [10.128, 4.132, 5.815], [8.543, 2.496, 7.038], [6.962, 6.324, 7.857], [1.515, 7.2, 5.971], [6.756, 0.891, 5.899], [4.861, 9.972, 9.013], [1.359, 6.69, 10.899], [9.051, 2.091, 10.23], [7.238, 0.538, 12.044], [9.312, 0.175, 5.737], [3.579, 2.372, 11.867], [7.61, 6.337, 16.149], [1.736, 5.76, 12.15], [3.102, 7.544, 6.185], [8.996, 8.319, 12.825], [5.426, 2.899, 9.891], [2.876, 10.133, 12.444], [6.238, 9.316, 9.577], [9.712, 2.208, 13.181], [1.733, 10.474, 9.861], [10.237, 1.581, 9.217], [6.454, 5.325, 9.068], [6.493, 6.439, 14.953], [1.259, 4.335, 5.776], [4.125, 8.691, 8.32], [1.673, 5.812, 9.585], [7.865, 5.227, 6.992], [2.407, 1.551, 6.052], [5.379, 5.347, 15.344], [6.687, 5.977, 12.114], [0.943, 5.465, 8.199], [9.067, 4.085, 7.07], [7.737, 9.157, 9.01], [8.634, 0.773, 13.141], [0.387, 9.993, 7.601], [8.96, 7.79, 11.285], [6.613, 9.633, 12.386], [1.448, 0.438, 5.356], [8.053, 0.873, 10.67], [3.582, 4.519, 18.061], [7.754, 7.709, 8.29], [9.681, 2.663, 11.623], [8.077, 10.421, 8.056], [6.641, 3.986, 9.986], [1.938, 5.953, 13.733], [0.643, 8.482, 5.419], [5.111, 9.277, 5.98], [0.287, 9.986, 5.978], [4.492, 8.036, 6.863], [2.027, 2.975, 5.318], [0.948, 0.635, 8.602], [1.867, 4.512, 7.279], [0.474, 6.02, 14.551], [8.314, 9.718, 22.196], [8.554, 9.7, 20.068], [4.434, 9.711, 23.682], [3.419, 2.678, 20.065], [9.936, 0.948, 19.56], [5.897, 9.769, 19.739], [8.381, 0.944, 18.139], [2.145, 6.199, 18.433], [0.55, 9.651, 19.85], [4.842, 7.924, 19.703], [0.48, 0.956, 23.293], [2.033, 9.686, 18.389], [7.199, 0.969, 21.913], [6.269, 4.575, 18.172], [8.638, 8.033, 18.092], [5.731, 0.964, 23.306], [7.353, 6.261, 18.31], [3.072, 6.202, 22.202], [3.3, 9.835, 20.085], [1.625, 9.704, 23.72], [3.406, 6.141, 20.078], [4.434, 6.205, 23.684], [5.928, 6.244, 19.892], [1.626, 6.201, 23.721], [5.933, 10.323, 17.056], [6.879, 6.217, 23.734], [1.629, 2.702, 23.72], [0.617, 6.213, 19.856], [4.484, 4.461, 21.719], [0.482, 7.954, 23.297], [4.48, 0.959, 21.721], [0.481, 4.454, 23.296], [3.714, 4.651, 15.946], [6.086, 7.871, 17.972], [4.437, 2.713, 23.676], [2.677, 4.6, 14.264], [7.389, 2.835, 18.164], [9.993, 7.938, 19.608], [3.502, 2.587, 15.944], [4.687, 0.93, 19.722], [0.519, 2.7, 19.768], [10.021, 4.44, 19.519], [9.727, 0.968, 21.709], [4.406, 0.264, 14.943], [9.731, 7.963, 21.714], [4.484, 7.954, 21.724], [9.684, 9.718, 23.667], [5.731, 4.464, 23.308], [8.317, 6.217, 22.202], [0.896, 7.91, 17.981], [7.202, 7.966, 21.916], [6.88, 2.715, 23.728], [6.877, 9.715, 23.726], [0.854, 0.817, 18.051], [4.843, 4.438, 19.632], [3.462, 8.014, 18.313], [1.953, 0.954, 21.905], [9.685, 6.212, 23.675], [5.904, 2.511, 19.522], [8.315, 2.718, 22.198], [3.07, 9.705, 22.203], [3.731, 0.884, 17.927], [7.371, 9.636, 18.327], [8.776, 4.391, 17.754], [9.729, 4.466, 21.713], [1.958, 7.952, 21.912], [7.202, 4.471, 21.918], [1.954, 4.453, 21.907], [8.537, 2.83, 19.98], [9.687, 2.714, 23.669], [5.733, 7.961, 23.311], [3.07, 2.706, 22.198], [4.518, 8.735, 16.346], [6.052, 1.633, 12.108], [-0.246, 9.602, 14.934], [2.834, 1.602, 13.701], [5.767, 7.866, 14.743], [9.239, 4.968, 15.37], [4.844, 1.248, 16.362], [8.593, 6.15, 19.947], [0.322, 9.958, 11.919], [2.637, 7.416, 14.012], [0.632, 1.658, 13.646], [2.441, 9.488, 16.426], [1.089, 8.045, 15.621], [4.69, 8.661, 12.826], [6.173, 2.366, 16.644], [7.346, 5.889, 13.664], [5.284, 6.725, 12.185], [0.934, 4.584, 17.942], [9.798, 9.788, 13.321], [2.105, 2.648, 18.202], [2.677, 6.316, 16.46]]}, "run_times": ["melt and quench of 2 cells with the learned potential PET-MAD, 64 runs (165 atoms): 3,140 to 6,475 s each on 4 vCPUs (AMD EPYC, Intel Xeon).", "r²SCAN relaxation in VASP, 128 runs (165 atoms): 1,196 to 7,557 s each on 16 vCPUs (AMD EPYC, Intel Xeon).", "HSE06 single point in VASP, 4 runs (165 atoms): 1,632 to 2,377 s each on 16 vCPUs (AMD EPYC)."]}